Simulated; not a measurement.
{"formula": "Cu2In2TeS3", "space_group": "C2", "property": "phonon spectrum", "method": {"name": "harmonic phonons by finite displacements in r²SCAN", "program": "The DFT code for the forces and phonopy 4.13 for the interpolation, with our own scripts for the force constants and sums", "known_error": "In our tests of r²SCAN on insulators without moments, the highest optical frequency at Γ, without any longitudinal shift, was typically 1.3% from the measured one (91 crystals) and the entropy at 298 K 1.2% (62), with nine in ten within about 6 and 4%, but one soft polar mode was 30% too low."}, "notes": ["The force constants are from frozen waves at 6 distinct wavevectors, on a superlattice that is at least 11 Å across.", "The LO–TO splitting is from Born charges and ε∞ found by perturbation theory with r²SCAN.", "The optical frequencies at Γ are without the shift of the longitudinal modes.", "The sums over the modes are given whether or not the crystal survives to each temperature, and leave out anharmonicity and thermal expansion.", "An instability between the calculated wavevectors could be missed, as could a weak one to a uniform strain.", "The Debye temperature is that of a Debye spectrum with the same mean frequency, and can lie far from the usual one, which rests on the sound waves.", "The dispersion's lines are in the reciprocal axes of the conventional cell, and run from Γ up to the wave that doubles the primitive cell. A point with * is interpolated, which is least sure for the lowest branches, and can make a real mode imaginary. At ζ = 0 the longitudinal modes have their shift for that direction.", "Wavevectors q are in the reciprocal axes of the conventional cell.", "The values leave out spin–orbit coupling.", "The remaining notes are on the crystal's structure and ground state.", "r²SCAN puts Cu's and Ag's filled d levels too high, so such a compound's gap is typically 0.6 to 1.1 eV too narrow, and can close."], "structure": {"cell": {"a": 12.778, "b": 5.715, "c": 5.678, "beta": 116.22}, "sites": [["Cu", "4c", 0.1382, 0, 0.415], ["In", "4c", 0.1297, 0.4597, 0.8648], ["Te", "2a", 0, 0.7695, 0], ["S", "2b", 0, 0.1974, 0.5], ["S", "4c", 0.2498, 0.7282, 0.7255]], "relaxed_in": "r²SCAN", "starting_structure": "a calculated one from the Open Quantum Materials Database"}, "values": {"has_imaginary_modes": false, "highest_frequency_cm-1": 322, "optical_frequencies_at_gamma_cm-1": [65, 66, 74, 77, 84, 88, 127, 136, 150, 151, 174, 178, 239, 242, 258, 275, 277, 288, 294, 300, 302], "highest_longitudinal_frequency_at_gamma_cm-1": 322, "frequencies_at_zone_boundary_cm-1": {"q = (1/2, 1/2, 1/2)": [42, 48, 50, 54, 56, 62, 79, 80, 121, 126, 130, 139, 152, 178, 179, 244, 250, 255, 276, 281, 286, 293, 299, 305], "q = (1, 0, 0)": [47, 51, 54, 60, 65, 66, 71, 75, 105, 112, 133, 144, 153, 180, 183, 247, 252, 261, 277, 283, 286, 287, 306, 308], "q = (0, 0, 1/2)": [50, 58, 59, 63, 70, 71, 84, 84, 110, 119, 127, 137, 154, 175, 175, 242, 255, 257, 274, 277, 298, 299, 303, 310], "q = (1/2, 1/2, 0)": [51, 55, 60, 62, 70, 72, 82, 87, 111, 115, 131, 138, 153, 174, 178, 246, 254, 257, 270, 273, 298, 301, 305, 310], "q = (1, 0, 1/2)": [52, 54, 61, 62, 69, 71, 84, 86, 113, 113, 133, 139, 152, 174, 178, 250, 254, 255, 264, 281, 295, 302, 303, 310]}, "dispersion_cm-1": {"(ζ, 0, 0)": {"ζ = 0": [0, 0, 0, 65, 66, 74, 78, 84, 88, 127, 136, 150, 153, 178, 179, 242, 246, 262, 275, 277, 288, 296, 300, 317], "ζ = 1/4*": [15, 18, 30, 64, 67, 72, 77, 81, 86, 128, 138, 147, 153, 178, 180, 243, 247, 262, 275, 278, 288, 294, 301, 316], "ζ = 1/2*": [31, 33, 56, 61, 67, 71, 74, 76, 82, 129, 140, 141, 153, 179, 181, 244, 249, 261, 275, 280, 287, 291, 303, 314], "ζ = 3/4*": [43, 45, 55, 63, 65, 69, 73, 77, 87, 125, 133, 143, 153, 180, 183, 246, 251, 261, 276, 282, 286, 288, 305, 310], "ζ = 1": [47, 51, 54, 60, 65, 66, 71, 75, 105, 112, 133, 144, 153, 180, 183, 247, 252, 261, 277, 283, 286, 287, 306, 308]}, "(0, ζ, 0)": {"ζ = 0": [0, 0, 0, 65, 66, 73, 77, 84, 88, 127, 136, 150, 151, 174, 181, 239, 254, 258, 277, 277, 294, 298, 302, 306], "ζ = 1/4*": [31, 36, 54, 64, 69, 71, 78, 80, 88, 129, 134, 146, 151, 174, 179, 241, 254, 258, 272, 276, 296, 300, 303, 308], "ζ = 1/2*": [48, 55, 59, 61, 72, 79, 79, 85, 104, 123, 127, 141, 152, 175, 177, 246, 255, 257, 270, 273, 299, 300, 306, 309], "ζ = 3/4*": [52, 56, 56, 65, 69, 70, 72, 80, 109, 118, 129, 142, 153, 178, 180, 248, 254, 257, 274, 275, 294, 294, 304, 309], "ζ = 1": [47, 51, 54, 60, 65, 66, 71, 75, 105, 112, 133, 144, 153, 180, 183, 247, 252, 261, 277, 283, 286, 287, 306, 308]}, "(0, 0, ζ)": {"ζ = 0": [0, 0, 0, 65, 66, 74, 77, 84, 88, 127, 136, 150, 154, 175, 178, 239, 242, 263, 275, 284, 288, 294, 300, 318], "ζ = 1/8*": [18, 22, 33, 65, 69, 73, 75, 84, 86, 128, 137, 148, 154, 175, 178, 238, 245, 262, 273, 286, 287, 295, 301, 317], "ζ = 1/4*": [33, 40, 60, 66, 69, 71, 77, 81, 85, 128, 136, 143, 154, 175, 177, 239, 249, 260, 273, 282, 293, 296, 302, 314], "ζ = 3/8*": [44, 53, 61, 63, 72, 73, 80, 85, 94, 126, 130, 139, 154, 175, 176, 242, 253, 258, 274, 278, 296, 298, 303, 311], "ζ = 1/2": [50, 58, 59, 63, 70, 71, 84, 84, 110, 119, 127, 137, 154, 175, 175, 242, 255, 257, 274, 277, 298, 299, 303, 310]}}, "density_of_states": {"bin_width_cm-1": 20, "percent_of_modes": [0, 1, 12, 17, 5, 3, 11, 6, 8, 1, 0, 0, 12, 6, 10, 9]}, "mean_frequency_cm-1": 167, "mean_frequency_by_element_cm-1": {"Cu": 110, "In": 120, "Te": 120, "S": 253}, "debye_temperature_of_the_mean_frequency_K": 321, "widest_gap_cm-1": 55, "branch_groups": [{"branches": 13, "range_cm-1": [0, 154], "kinetic_energy_percent": {"Cu": 43, "In": 34, "Te": 15}}, {"branches": 2, "range_cm-1": [174, 183], "kinetic_energy_percent": {"Te": 50, "In": 44}}, {"branches": 9, "range_cm-1": [238, 322], "kinetic_energy_percent": {"S": 87}}], "zero_point_energy_meV_per_atom": 31.1, "vibrational_free_energy_meV_per_atom": {"50 K": 30, "100 K": 25, "200 K": 4, "298 K": -29, "600 K": -170, "1000 K": -417}, "vibrational_entropy_J_per_K_mol_atoms": {"50 K": 5.4, "100 K": 13.8, "200 K": 27.0, "298 K": 35.9, "600 K": 52.8, "1000 K": 65.4}, "isochoric_heat_capacity_J_per_K_mol_atoms": {"50 K": 8.7, "100 K": 15.7, "200 K": 21.6, "298 K": 23.3, "600 K": 24.5, "1000 K": 24.8}, "isochoric_specific_heat_at_298_K_J_per_g_K": 0.321, "mean_on_site_force_constant_N_per_m": {"Cu": 55, "In": 137, "Te": 133, "S": 131}, "rms_displacement_along_one_axis_at_298_K_Å": {"Cu": 0.133, "In": 0.108, "Te": 0.103, "S": 0.103}, "rms_displacement_along_one_axis_at_0_K_Å": {"Cu": 0.055, "In": 0.042, "Te": 0.039, "S": 0.051}, "rms_displacement_by_axis_at_298_K_Å": {"Cu": {"a": 0.131, "b": 0.136, "c": 0.134}, "In": {"a": 0.108, "b": 0.108, "c": 0.11}, "Te": {"a": 0.103, "b": 0.099, "c": 0.105}, "S": {"a": 0.103, "b": 0.102, "c": 0.102}}}, "ground_state": {"method": "r²SCAN", "program": "dft", "energy_above_hull_meV_per_atom": 29, "magnetic_order": "none"}, "notes_on_the_results": {"notes": ["The zone's boundary is listed only where a wave doubles the cell. The softest mode there has 49% of its kinetic energy on In, 32% on Te and 10% on Cu."]}, "run_times": {"this_property": ["r²SCAN single point (8 atoms, 288 k-points): 32 s on 4 vCPUs (AMD EPYC).", "r²SCAN single point, 113 runs: from 12 s (8 atoms, 288 k-points) to 47 s (16 atoms, 144 k-points) on 16 vCPUs, summing to 49 min.", "r²SCAN DFPT permittivity and Born charges with their ground state (8 atoms, 200 k-points, 9×9×9 k-mesh for the density and further k-points of its own for the field's response): 3.0 min on 16 vCPUs (AMD EPYC).", "phonopy, phonon spectrum and thermal properties from given force constants (8 atoms): 4 s on 4 vCPUs (AMD EPYC).", "phonopy, phonon density of states from given force constants (8 atoms): 3 s on 4 vCPUs (AMD EPYC).", "phonopy, phonon dispersion from given force constants (8 atoms): 2 s on 4 vCPUs (AMD EPYC).", "Together these used 14 vCPU-hours."]}}